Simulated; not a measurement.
{"material": "amorphous HfO₂", "defect": "Nb in place of Hf", "method": "These results are calculated by density functional theory, in the hybrid HSE06 unless a key names another functional. The film is modelled by 6 periodic cells, with no surface, which were chosen from 12 for a low energy and a wide gap. First the learned potential PET-MAD-S 1.6 quenched them from the melt at about 70 K/ps, with springs to keep hot anions from pairing. r²SCAN then aged each by keeping whichever of over 100 local disturbances lowered it, and r²SCAN+rVV10 relaxed it to zero stress. Plain r²SCAN then relaxed its atoms once more. Each site is a random Hf atom of a cell. The film only relaxes about the defect, and isn't melted or annealed with it, so an impurity that was there during growth may be bonded otherwise. Our plane-wave PAW DFT code relaxed each charge at fixed volume and spin, first in r²SCAN (500 eV) from distorted starts and from the neighbouring charges' structures, and then in HSE06 (450 eV) from the best of those, at Γ. Spin–orbit coupling and zero-point motion are left out. Charged cells have Kumagai and Oba's correction, and vertical levels that of Gake et al., both in our own code, with the film's dielectric constants from perturbation theory in r²SCAN, at Γ in one to three of its cells.", "known_error": "In our tests, mostly on vacancies, H and main-group guests in oxides and nitrides, a site's thermodynamic level in HSE06 moved by 0.05 eV in VASP at the same structures (root mean square), by 0.2 in a cell four times as large, and by 0.2 with 60% more starts, which moved a mean of six sites by 0.1. Most hardly moved, and a few by 1 eV or more. Those starts moved HSE06's vertical levels by 0.4 eV, and formation energies in both HSE06 and r²SCAN by 0.2, apart from two sites in Si₃N₄. Where we compared them, HSE06's gaps of such cells lay from about 1.5 eV under measured ones (SiO₂ and AlN) to about 1 over (Nb₂O₅), so whether a level near an edge is in a real film's gap isn't settled.", "check_against_measurements": "In HSE06, eleven vertical levels in amorphous oxides were 0.9 eV from measured absorption, photoemission and detrapping energies (root mean square), which misses our bar of 0.6, though an absorption also has the attraction that these leave out. The error in a change was 1.2 eV, against 2.1 for predicting none. HSE06's thermodynamic levels in two silicate glasses failed against redox potentials in melts: under 80% of pairs were in order, and changes were worse than predicting none. A melt compensates each charge and these cells don't, and the errors follow the defect's charge, by about 1 eV for each unit.", "definitions": "A level is the Fermi level at which two relaxed charges are equal in energy, whatever barrier lies between them. A vertical level keeps the atoms of its first charge, and has no attraction between electron and hole. Each method's edges are its own highest filled and lowest empty levels of the same cell with nothing added. They can be tail states, and they and the film's own traps can lie on the miscoordinated atoms that a fast quench leaves. U is the level at which a charge gains an electron less that at which it loses one. It is given only at sites where every carrier is on or beside the defect, and the spin on the Nb changes in both steps with no bond between anions made or broken, so its mean needn't be the difference of the mean levels. A carrier counts as spread if under about half of it lies in a sphere of 15 atoms' volume. So small a cell can't hold a shallow, hydrogen-like state. A state with no unpaired electron is spin-restricted. Each method has its own state of each charge, which is the lowest that it found, except that one with a spread carrier has to be 0.7 eV lower to count, and one with a carrier trapped elsewhere 0.5 eV. Charges that weren't tried can be lower, as the film itself can trap further carriers. A bond is any contact within 0.45 Å of the covalent radii's sum that no third atom bridges at over 80°. Formation energies have the Fermi level at the method's own valence edge, and exchange atoms with bcc Nb and hcp Hf. They leave out what the glass itself gained, where undoing the defect shows a gain. If the Nb held all the change, its formal valence would be the charge plus 4. An atom's spin or share is that in its Voronoi cell.", "charges_tried": ["+1", "0", "−1"], "site": "6 of 6", "place_angstrom": [10.22, 3.78, 3.94], "bonds_of_the_Hf_that_was_there_in_r2scan": "O at 1.98, O at 2.04, O at 2.10, O at 2.12, O at 2.12, O at 2.17, O at 2.44, O at 2.56 Å", "the_host_cells_atoms_by_number_of_bonds_in_r2scan": {"Hf": {"5": 1, "6": 12, "7": 19, "8": 4}, "O": {"2": 3, "3": 42, "4": 25, "5": 2}}, "structure_before_relaxing_made_from_the_r2scan_host": {"lattice_angstrom": [[11.318, 0.218, -0.187], [0.216, 10.967, -0.018], [-0.187, -0.018, 10.689]], "positions_angstrom": {"Hf1": [10.1, 7.27, 6.88], "Hf2": [10.08, 7.34, -0.16], "Hf3": [4.22, 4.71, 1.27], "Hf4": [3.18, 8.56, 7.41], "Hf5": [4.3, 5.72, 5.97], "Hf6": [0.74, 1.91, 9.26], "Hf7": [3.31, 7.65, 10.53], "Hf8": [9.92, 6.94, 3.65], "Hf9": [4.31, 1.42, 3.61], "Hf10": [8.03, 4.73, 6.18], "Hf11": [7.99, 10.23, 10.1], "Hf12": [1.18, 5.61, 9.34], "Hf13": [7.8, 1.91, 4.42], "Hf14": [5.63, 3.45, 8.88], "Hf15": [8.94, 9.8, 5.06], "Hf16": [-0.33, 9.79, 8.67], "Hf17": [8.78, 4.35, 9.51], "Hf18": [6.71, 10.39, 2.45], "Hf19": [6.57, 7.14, 8.35], "Hf20": [2.04, 3.28, 3.38], "Hf21": [1.45, 6.5, 2.17], "Hf22": [1.15, 5.49, 5.66], "Hf23": [7.9, 4.55, 2.11], "Hf24": [3.75, 8.6, 3.21], "Hf25": [6.62, 7.55, 4.53], "Hf26": [10.22, 2.08, 1.03], "Hf27": [1.9, 0.21, 1.03], "Hf28": [3.78, 1.9, 6.77], "Hf29": [4.54, -0.04, 9.56], "Hf30": [0.54, 1.5, 5.99], "Hf31": [6.94, 7.34, 1.05], "Hf32": [6.18, 10.42, 6.59], "Hf33": [1.08, 9.06, 5.13], "Hf34": [10.05, 9.96, 1.89], "Hf35": [8.76, 1.84, 7.6], "O36": [9.69, 5.17, 2.56], "O37": [3.11, 9.21, 5.15], "O38": [9.78, 5.43, 5.28], "O39": [1.72, 8.12, 3.36], "O40": [7.88, 0.41, 6.14], "O41": [3.01, 9.28, 1.21], "O42": [3.91, 9.16, 9.28], "O43": [-0.02, 0.03, 1.91], "O44": [1.46, 3.71, 9.03], "O45": [4.67, 6.93, 7.61], "O46": [5.22, 1.12, 5.49], "O47": [6.82, 5.11, 8.75], "O48": [8.09, 9.11, 1.48], "O49": [5.84, 8.35, 2.53], "O50": [0.67, 3.43, 5.29], "O51": [7.43, 2.56, 8.99], "O52": [6.85, 9.63, 4.55], "O53": [2.89, 4.73, 4.82], "O54": [10.83, 1.2, 7.48], "O55": [6.56, 8.44, 6.69], "O56": [8.64, 3.49, 0.59], "O57": [6.64, 10.46, 8.54], "O58": [4.18, 3.32, 2.84], "O59": [8.41, 6.46, 7.53], "O60": [6.31, 1.42, 3.07], "O61": [10.65, 7.96, 8.67], "O62": [4.65, 7.15, 4.48], "O63": [10.56, 7.67, 1.81], "O64": [8.84, 0.55, 0.82], "O65": [4.28, 10.51, 7.26], "O66": [7.81, 4.04, 4.18], "O67": [8.43, 6.07, 0.42], "O68": [6.09, 5.48, 1.71], "O69": [6.28, 10.68, 0.41], "O70": [13.85, 1.58, 2.38], "O71": [8.97, 2.56, 2.78], "O72": [8.68, 7.77, 5.19], "O73": [9.27, 3.87, 7.57], "O74": [4.69, 10.48, 3.01], "O75": [0.48, 5.53, 3.71], "O76": [0.31, 5.68, 7.47], "O77": [3.1, 5.57, 10.33], "O78": [8.67, 10.98, 3.39], "O79": [-0.68, 5.29, -0.74], "O80": [1.95, 1.55, 7.47], "O81": [4.43, 3.86, 7.11], "O82": [10.03, 2.55, 9.59], "O83": [2.17, 4.61, 1.87], "O84": [4.95, 3.51, 10.67], "O85": [4.87, 1.65, 8.45], "O86": [10.4, 9.15, 3.78], "O87": [9.76, 2.22, 5.3], "O88": [2.78, 1.97, 4.98], "O89": [3.51, 6.84, 1.9], "O90": [2.57, 6.8, 6.28], "O91": [0.65, 10.94, 4.84], "O92": [10.21, 9.42, -0.15], "O93": [1.0, 6.91, 0.3], "O94": [5.38, 7.29, 10.3], "O95": [8.98, 0.03, 8.69], "O96": [7.32, 2.83, 6.29], "O97": [11.37, 7.46, 5.24], "O98": [12.01, 2.19, 11.05], "O99": [2.2, 7.41, 8.86], "O100": [10.13, 9.39, 6.61], "O101": [0.15, 2.76, 2.81], "O102": [7.8, 8.15, 9.74], "O103": [3.03, 0.9, 10.38], "O104": [7.86, 6.76, 3.06], "O105": [1.33, 9.34, 7.2], "O106": [0.72, -0.22, 9.83], "O107": [6.39, 5.84, 5.77], "Nb108": [10.22, 3.78, 3.94]}}, "gap_in_hse06_ev": 5.61, "gap_in_r2scan_ev": 4.49, "levels": [{"charges": "+1/0", "above_valence_edge_in_hse06_ev": 3.97, "below_conduction_edge_in_hse06_ev": 1.64, "above_valence_edge_in_r2scan_ev": 3.28}, {"charges": "0/−1", "above_valence_edge_in_hse06_ev": 4.36, "below_conduction_edge_in_hse06_ev": 1.25, "above_valence_edge_in_r2scan_ev": 3.59}], "vertical_levels": [{"from_charge": "+1", "to_charge": "0", "above_valence_edge_in_hse06_ev": 4.98, "below_conduction_edge_in_hse06_ev": 0.63}, {"from_charge": "0", "to_charge": "+1", "above_valence_edge_in_hse06_ev": 2.78, "below_conduction_edge_in_hse06_ev": 2.83}, {"from_charge": "0", "to_charge": "−1", "above_valence_edge_in_hse06_ev": 5.62, "below_conduction_edge_in_hse06_ev": -0.01, "notes_on_hse06": ["Here it lies within the conduction band."]}, {"from_charge": "−1", "to_charge": "0", "above_valence_edge_in_hse06_ev": 3.31, "below_conduction_edge_in_hse06_ev": 2.3}], "u_by_charge_in_hse06_ev": {"0": 0.39}, "states_in_hse06": [{"charge": "+1", "unpaired_electrons": 0, "lowest_of_the_charges_tried_at_fermi_levels": "below 3.97 eV", "formation_energy_in_r2scan_ev": -0.06, "correction_included_in_hse06_ev": 0.0, "bonds_of_the_added_Nb": "O at 1.88, O at 1.95, O at 2.00, O at 2.01, O at 2.06, O at 2.11, O at 2.41, O at 2.58 Å", "unpaired_electrons_tried_in_either_method": [0], "starts": {"HSE06": 1, "r²SCAN": 7}, "largest_force_ev_per_angstrom": 0.026}, {"charge": "0", "unpaired_electrons": 1, "carriers": "on or beside the defect", "lowest_of_the_charges_tried_at_fermi_levels": "above 3.97 eV and below 4.36 eV", "formation_energy_in_r2scan_ev": 3.22, "bonds_of_the_added_Nb": "O at 1.92, O at 1.96, O at 2.06, O at 2.06, O at 2.10, O at 2.20, O at 2.35 Å", "atoms_with_most_spin": [{"atom": "Nb108", "spin": 0.68}], "other_minima": [{"uncorrected_energy_over_this_in_hse06_ev": 0.05, "unpaired_electrons": 1}], "unpaired_electrons_tried_in_either_method": [1], "starts": {"HSE06": 2, "r²SCAN": 9}, "largest_force_ev_per_angstrom": 0.008, "relaxed_positions_of_atoms_that_moved_over_0.15_angstrom": {"O66": [7.43, 4.02, 4.11], "O87": [9.86, 2.33, 5.19], "Nb108": [10.4, 3.82, 3.87]}}, {"charge": "−1", "unpaired_electrons": 2, "carriers": "on or beside the defect", "lowest_of_the_charges_tried_at_fermi_levels": "above 4.36 eV", "formation_energy_in_r2scan_ev": 6.81, "correction_included_in_hse06_ev": 0.18, "bonds_of_the_added_Nb": "O at 2.06, O at 2.07, O at 2.10, O at 2.16, O at 2.18, O at 2.22, O at 2.26 Å", "atoms_with_most_spin": [{"atom": "Nb108", "spin": 1.27}, {"atom": "O87", "spin": 0.1, "from_the_added_atom_angstrom": 2.2, "bonds": "Hf at 2.11, Hf at 2.14, Nb at 2.22, Hf at 2.41 Å"}], "other_minima": [{"uncorrected_energy_over_this_in_hse06_ev": 0.11, "unpaired_electrons": 0}], "unpaired_electrons_tried_in_either_method": [0, 2], "starts": {"HSE06": 2, "r²SCAN": 12}, "largest_force_ev_per_angstrom": 0.036, "relaxed_positions_of_atoms_that_moved_over_0.15_angstrom": {"O75": [0.57, 5.68, 3.7], "O87": [9.75, 1.92, 5.35], "O91": [0.82, 10.95, 4.82], "O101": [0.07, 2.66, 2.92], "Nb108": [10.04, 3.7, 4.05]}}]}